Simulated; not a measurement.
{"formula": "SrSc2(SeO3)4", "space_group": "P-1", "property": "point defect", "of": {"defect": "interstitial H"}, "method": {"name": "r²SCAN supercell at one k-point, searched from several starting structures in PBEsol, corrected for its size, and set against HSE06's band edges", "program": "VASP 6.6.1, with our DFT code for the band edges and the permittivity, and pydefect 0.10.1 for the correction"}, "notes": ["Charges from +1 to −1 were calculated, in a supercell of 76 atoms whose images lie 10.6 Å apart. There, at one mean-value k-point, away from Γ, VASP relaxed eleven defect structures with PBEsol, and then, with r²SCAN, the best at each charge that the defect held. A relaxation stops, often at its first step in the second functional, once it is predicted to gain under 4 meV more in the first or 8 meV in the second, and that gain is counted. One that runs out of steps may have up to 50 meV left. The size correction (after Kumagai and Oba) uses a static permittivity of 9 to 46 by axis.", "Only its likeliest places were calculated, so a lower one may have been missed. Only the nearest neighbours are listed, so longer bonds may be left out. HSE06 often makes so wide a gap too narrow, by a few tenths of an eV or, in the widest, by over 2 eV, so levels may lie further from one edge or both than is given, and one just inside the true gap may be missed. The edges' error also passes into the formation energies of charged states, and of those with a shallow or localised carrier.", "The remaining notes are on the crystal's structure and ground state.", "The gap in r²SCAN is typically 20 to 30% too narrow, by our tests."], "values": {"host_band_gap_eV": 5.63, "stable_charges": [1, -1], "transition_levels": [{"charges": "+1/-1", "above_valence_band_eV": 3.24, "below_conduction_band_eV": 2.39}], "formation_energy_with_fermi_level_at_valence_band_top_eV": {"+1": -1.64, "0": 1.8, "-1": 4.85}, "formation_energy_with_fermi_level_in_mid_gap_eV": 1.18, "growth_for_these_energies": {"favours_the_defect": "most", "chemical_potentials_from_elements_at_0_K_eV": {"H": -0.95}, "in_equilibrium_with": ["elemental Se", "solid Sc₂(SeO₃)₃ from the Materials Project", "solid H₂O from the Materials Project", "solid Sc(SeO₃)(OH) (structure by analogy)"]}, "capture_of_a_carrier": {"charge_before": -1, "captures": "hole", "zero_phonon_line_eV": 3.05, "relaxation_energy_eV": 1.47, "mean_phonon_energy_meV": 47, "huang_rhys_factor": 31.3, "classical_barrier_to_nonradiative_capture_eV": 0.42, "emission_peak_if_radiative_eV": 1.58, "emission_width_at_300_K_eV": 0.73}}, "structure": {"cell": {"a": 5.323, "b": 7.026, "c": 7.769, "alpha": 85.86, "beta": 89.14, "gamma": 84.6}, "sites": [["Sr", "1a", 0, 0, 0], ["Sc", "1b", 0, 0, 0.5], ["Sc", "1e", 0.5, 0.5, 0], ["Se", "2i", 0.0111, 0.5472, 0.7337], ["Se", "2i", 0.478, 0.1924, 0.6921], ["O", "2i", 0.023, 0.7098, 0.5642], ["O", "2i", 0.1489, 0.6528, 0.8983], ["O", "2i", 0.2365, 0.9385, 0.2835], ["O", "2i", 0.2837, 0.0168, 0.6795], ["O", "2i", 0.3016, 0.4285, 0.2198], ["O", "2i", 0.4161, 0.2388, 0.9029]], "relaxed_in": "r²SCAN", "starting_structure": "a guess, made by putting other elements into another crystal's structure, and relaxing or resizing it with learned potentials"}, "ground_state": {"method": "r²SCAN", "program": "our DFT code", "energy_above_hull_meV_per_atom": 2, "magnetic_order": "none"}, "notes_on_the_results": {"notes": ["Aligned by the mean electrostatic potential, HSE06's valence-band top lies 0.58 eV below r²SCAN's, and its conduction-band bottom 0.51 eV above r²SCAN's, whose gap is 4.54 eV with the supercell's settings. Unless it is said below, a deep level stays put while those edges move, so its depth changes by that edge's shift.", "The level (+1/−1) takes more than one electron at once (negative U), and there the charge 0 lies 0.19 eV higher.", "At a charge of +1, it has 1 O at 1.02 Å. At a charge of −1, it has 1 O at 0.98 Å, and one O atom has moved 1.4 Å towards it.", "These energies put the crystal 2 meV per atom above its competing phases of other formulas, which is within the functional's error, so it is taken as level with them, which narrows the chemical potentials' range or fixes them. From H₂ gas at 1000 K and 1 bar, whatever else that would form, H⁺ costs −1.88 eV with the Fermi level at the valence-band top.", "At a charge of −1 the defect can capture a hole from the valence-band top, which frees 3.05 eV. The atoms then move, by 7.0 amu^½ Å in mass-weighted distance, and give 1.47 eV to phonons, so the emission peaks at 1.58 eV. Of that relaxation, 0.34 eV is the correction for the cell's size, mostly for the ions' polarisation beyond it. The motion and its forces are only those within the cell. By the forces that set off that motion, the phonons' mean energy is 47 meV, and so the Huang–Rhys factor is 31. That makes the band 0.62 eV wide at half its height in the cold, and 0.73 eV at 300 K. The two states' parabolas cross 0.42 eV up, which is the classical barrier to capture without light. Any error in HSE06's gap passes into these energies. This capture is at the level (0/−1), 3.05 eV above the valence-band top and 2.58 eV below the conduction-band bottom. That isn't among the levels above, since the state at a charge of 0 misses being stable by 0.19 eV where it comes nearest. In that state, with one unpaired electron and 57% of the atoms' spin on one Se, it has 1 O at 0.99 Å, and one O atom has moved 1.0 Å towards it. Stiff modes rule the phonons' mean energy, so the Huang–Rhys factor is a lower bound. The hole is taken from its band's edge, though by this method it first traps itself in this crystal, by 0.83 eV, which would lower the zero-phonon line by as much. In our tests in GaN, this method's emission peaks were 0.15 to 0.9 eV too low.", "In r²SCAN the lowest state at a charge of −1 came from the proton's own structure, and lies 1.11 eV below the best from the other starting structures. From +1 to that state the H stays bonded to O, and one Se–O bond lengthens from 1.84 to 2.91 Å.", "H is bonded at −1 as it is at +1, so it isn't a hydride there, and the two electrons are on the host.", "H₂ and O₂ are taken as no richer than at 1000 K and 1 bar, and all else is at 0 K. Steam and hydrogen's other gaseous compounds are counted only as solids at 0 K, so in a crystal that hydrogen reduces easily the true formation energy is higher. With the Fermi level less than 1.64 eV above the valence-band top, or less than 0.78 eV below the conduction-band bottom, its energy is below zero, so it would form until it had pushed the Fermi level back."], "on_the_method": {"known_error": "This sort of defect wasn't checked systematically, but donors' levels deeper than 0.1 eV were 0.4 eV from measured ones on average, and anion vacancies' 0.6 eV; formation energies were 0.5 eV off for Schottky and Frenkel pairs, nearly all in halides, and a like calculation of neutral oxygen vacancies was 0.8 eV off."}}, "run_times": {"this_property": ["Our DFT code, r²SCAN single point (19 atoms, 36 k-points): 10 s on 4 vCPUs (Intel Xeon).", "Our DFT code, HSE06 single point with band energies (19 atoms, 24 k-points, bands at 4 k-points): 1.9 min on 16 vCPUs (AMD EPYC).", "Our DFT code, r²SCAN single point with band energies (19 atoms, 64 k-points, bands at 4 k-points): 9 s on 16 vCPUs (AMD EPYC).", "Our DFT code, r²SCAN DFPT Γ-point phonons, permittivity and Born charges with their ground state (19 atoms, 36 k-points, further k-points of its own for the field's response): 46 s on 16 vCPUs (AMD EPYC).", "pydefect, finite-size charge corrections, 13 runs: 3 to 5 s each on 4 vCPUs (AMD EPYC), summing to 55 s.", "Its runs, timed or not, include those on the perfect crystal, and any on an element, but not those behind its hull of competing phases."]}}